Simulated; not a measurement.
{"formula": "K2MgNpO6", "space_group": "Fm-3m", "property": "electric field gradients and quadrupole couplings", "method": {"name": "r²SCAN", "program": "dft", "known_error": "In our tests on 74 crystals, none a known magnet or with a U, 83 quadrupole couplings lay typically 10% from the measured ones, but small ones can be far off, and in four salts with nearly degenerate d orbitals Fe's Mössbauer splittings were mostly 1.6 to 3 times too large."}, "notes": ["The gradients are for atoms at rest. Vzz is the tensor's principal value of largest size. A coupling is the size of eQVzz/h, for the isotope's tabulated quadrupole moment Q (Stone, IAEA, INDC(NDS)-0833, 2021).", "Spin–orbit coupling is left out, which can move the gradients at and beside Np. In our tests it moved some heavy elements' by next to nothing, and Bi's in Bi₂Se₃ by over half.", "The gradients are those of the magnetic state, whose order, uneven filling of the orbitals or slight distortion can give a site a gradient or an asymmetry that the structure's symmetry forbids. Where it makes a site's atoms differ, the largest is given. An NQR line leaves out the hyperfine field of that order, which would split it.", "The remaining notes are on the crystal's structure and ground state.", "Without a U, r²SCAN can turn an insulating oxide or halide with moments into a metal.", "r²SCAN can give a metal moments that are too large, or that the real one lacks, and can choose the wrong order."], "caution": "The crystal's structure or ground state is in some doubt; see the notes after the results.", "values": {"sites": {"K": {"Vzz_1e21_V_per_m2": 0.0}, "Mg": {"Vzz_1e21_V_per_m2": 0.0}, "Np": {"Vzz_1e21_V_per_m2": 0.0}, "O": {"Vzz_1e21_V_per_m2": 3.9, "asymmetry": 0.0, "Vzz_axis": "along ⟨100⟩ (along its bonds to Mg and Np)", "isotope": "17O", "quadrupole_coupling_size_MHz": 2.41, "highest_NQR_line_MHz": 0.724}}}, "structure": {"cell": {"a": 8.182}, "sites": [["K", "8c", 0.25, 0.25, 0.25], ["Mg", "4a", 0, 0, 0], ["Np", "4b", 0.5, 0.5, 0.5], ["O", "24e", 0.2566, 0, 0]], "relaxed_in": "r²SCAN", "starting_structure": "a calculated one from the Alexandria database"}, "ground_state": {"method": "r²SCAN", "program": "dft", "energy_above_hull_meV_per_atom": 127, "magnetic_order": "ferromagnetic", "kind_of_order_is_decided_in_this_method": false}, "notes_on_the_results": {"notes": ["Among the atoms of O, Vzz lies along 3 different directions.", "By Löwdin's projections, O's p orbital along the axis of Vzz holds 1.54 electrons, and the two across it 1.65 each on average. These counts move charge from anions to cations, so they compare only between sites with like neighbours, and to about 0.03 electron. In our tests an imbalance of under 0.2 electron followed the gradient poorly.", "The remaining notes are on the crystal's structure and ground state.", "The magnetic order is undecided, since the lowest states are too close to rank with confidence.", "Spin–orbit coupling takes the ground state's density of states at the Fermi level from 0.95 to 0.71 per eV per atom. So large a change may come from a sharp peak, and is then unreliable.", "Spin–orbit coupling takes the ground state's largest spin moment from 0.17 to 0.08 μB."]}, "run_times": {"this_property": ["r²SCAN single point with electric field gradients (10 atoms, 14×14×14 k-mesh, spin-polarised): 21 s on 16 vCPUs (Intel Xeon).", "r²SCAN single point with electric field gradients (10 atoms, 11×11×11 k-mesh, spin-polarised): 36 s on 4 vCPUs (Intel Xeon).", "r²SCAN single point (10 atoms, 864 k-points, spin-polarised): 36 s on 4 vCPUs (Intel Xeon).", "Together these used 10 vCPU-minutes."]}}